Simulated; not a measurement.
{"formula": "Li6NiF8", "space_group": "Fm-3m", "property": "altermagnetism and spin splitting", "method": {"name": "r²SCAN+U (U = 2.4 eV on Ni)", "program": "dft", "known_error": "Its classing of a given order agreed with a second analysis for all 137 antiferromagnets in our tests, so it is as sure as the calculated order and structure."}, "notes": ["These values belong to the calculated collinear order, which may well not be the real one, and another order would have others.", "The remaining notes are on the crystal's structure and ground state.", "In our tests on five chlorides and bromides, the gap in r²SCAN with a U was up to 1.5 eV too narrow. We have tested no fluoride, whose gap may be several eV too narrow.", "r²SCAN+U can choose the wrong magnetic order, or give one to a crystal that really has none."], "values": {"is_altermagnet": false, "largest_spin_moment_within_a_sphere_μB": 1.72}, "structure": {"cell": {"a": 8.132}, "sites": [["Li", "24d", 0, 0.25, 0.25], ["Ni", "4a", 0, 0, 0], ["F", "8c", 0.25, 0.25, 0.25], ["F", "24e", 0.2423, 0, 0]], "relaxed_in": "r²SCAN+U (U = 2.4 eV on Ni)", "starting_structure": "a calculated one from the Alexandria database"}, "ground_state": {"method": "r²SCAN+U", "program": "dft", "energy_above_hull_meV_per_atom": 30, "magnetic_order": "antiferromagnetic"}, "notes_on_the_results": {"notes": ["In the calculated order, spins are opposed in 2/3 of the Ni–Ni pairs at 5.75 Å and in none at 8.13 Å. The real crystal's pattern can be another.", "It isn't an altermagnet, since a translation takes one spin's atoms to the other's, which makes the two spins' bands the same at every k-point. None of the orders that were searched is one."]}}